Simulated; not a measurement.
{"material": "Cr in hcp Co at 700 K", "family": "solutes at the grain boundaries of liners, plugs and other chip metals", "design": {"metal": "hcp Co", "solute": "Cr", "kelvin": 700}, "method": "The DFT code. r²SCAN with PAW at 420 eV and Gaussian smearing of 0.2 eV, extrapolated to none, with spin where the host is Co, and a starting spin on solutes that may keep one. One solute lies in a crystal of 96 to 128 atoms, or at one of three high-angle boundaries in a periodic bicrystal of 80 to 112. The learned potential PET-OMat (or PET-MAD, for Ti, and for O and F in Co, Mo and W) picks up to four sites at each, and DFT relaxes them. The boundaries' widths, the harmonic vibrations and the thermal expansion come from such a potential. White and Coghlan's isotherm combines the sites. Each energy is corrected, from DFT's stress, for the strain that the cell would release if the grain could swell or the boundary widen. The boundary's stiffness is the potential's.", "check_against_measurements": {"summary": "No usable free energy of one solute was found measured in any of these metals, so the checks are on others. On fourteen pairs in Cu, Ni, Al, Pt and Nb, the change between two solutes was 0.28 eV off, against 0.46 for predicting no change, and on ten in Fe it was 0.55 against 0.35, mostly since P and S were 1.1 and 0.7 eV too strong, with nearly every large change in the right direction. The measured values were about 0.6 of ours, so the error grows with the strength. Four pairs in hcp metals were checked, which is too few for a verdict. Ca and Y in Mg (−0.37 and −0.25 eV) were near the −0.32 and −0.27 that we derived from single boundaries' profiles (Mouhib 2024, whose own value from the peak is about −0.16, and Robson 2016). Co and Cr in Zr were too strong by 1.2 and 0.5 eV, against tracer diffusion's −0.07 and 0 (Corvalán Moya 2007), and the cause is unchecked. In an as-grown Ru film, which needn't be at equilibrium, one impurity that segregates in our calculation wasn't enriched at the boundaries (Wang and co-workers). Nothing checks the deepest site or the added volume, and the clean boundaries' energies, which the reports print, failed a check against hot metals, by threefold in W and Mo.", "properties": {"free energy of segregation to the boundaries": {"bar": "unchecked", "least_change_taken_as_resolved": "0.7 eV"}}, "failed": {"a clean boundary's energy": "an error in a change of 0.60 in the logarithm, against a bar of 0.30 and 0.50 for predicting no change"}}, "no_result": "The electrons did not reach self-consistency.", "run_times": ["r²SCAN lattice constants in the DFT code (2 atoms): 114 s on 16 vCPUs (AMD EPYC).", "r²SCAN equation of state in the DFT code (2 atoms): 35 s on 16 vCPUs (AMD EPYC).", "vibrations with the learned potential PET-OMat (96 atoms): 72 s on 16 vCPUs (AMD EPYC).", "search for sites, and vibrations, with the learned potential PET-OMat, 4 runs (80 to 96 atoms): 55 to 337 s each on 16 vCPUs (AMD EPYC, Intel Xeon).", "r²SCAN relaxation, 19 runs (80 to 96 atoms): 153 to 6,652 s each on 60 vCPUs (AMD EPYC, Intel Xeon).", "r²SCAN relaxation, with no result, 2 runs: 6,204 to 6,592 s each on 60 vCPUs (AMD EPYC).", "search for the boundary's structure with the learned potential PET-OMat, 3 runs (80 to 96 atoms): 78 to 117 s each on 16 vCPUs (Intel Xeon).", "r²SCAN relaxation (84 atoms): 2,105 s on 16 vCPUs (Intel Xeon)."]}